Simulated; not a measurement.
{"formula": "CuInTe2", "space_group": "I-42d", "property": "point defect", "of": {"defect": "Mg on In's site"}, "method": {"name": "HSE06 supercell at one k-point, with the atoms held where r²SCAN+rVV10 left them after a search in PBEsol, and corrected for its size", "program": "VASP 6.6.1, with our DFT code for the band gap and the permittivities, and pydefect 0.10.1 for the correction", "known_error": "Only two deep acceptors' levels were checked, which were 0.06 and 0.13 eV deeper than measured."}, "notes": ["Only the nearest neighbours are listed, so longer bonds may be left out.", "A shallow level's depth isn't the hybrid's own, since the model takes its mass and permittivity from the study in r²SCAN.", "The remaining notes are on the crystal's structure and ground state.", "The ground state's two gaps alone don't show whether spin–orbit coupling has inverted the bands.", "r²SCAN+rVV10 puts Cu's and Ag's filled d levels too high, so such a compound's gap is typically 0.6 to 1.1 eV too narrow, and can close.", "With spin–orbit coupling a gap in r²SCAN+rVV10 is usually too narrow, unless the bands are inverted, so it needn't be nearer the real one than the gap without."], "caution": "Some of these results are doubtful; see the notes after them.", "values": {"host_band_gap_eV": 1.02, "stable_charges": [0, -1], "transition_levels": [{"charges": "0/-1", "above_valence_band_eV": 0.04, "below_conduction_band_eV": 0.98, "kind": "shallow acceptor"}]}, "structure": {"cell": {"a": 6.197, "c": 12.416}, "sites": [["Cu", "4a", 0, 0, 0], ["In", "4b", 0, 0, 0.5], ["Te", "8d", 0.2157, 0.25, 0.125]], "relaxed_in": "r²SCAN+rVV10", "starting_structure": "a measured one from the Crystallography Open Database"}, "ground_state": {"method": "r²SCAN+rVV10", "program": "our DFT code", "energy_above_hull_meV_per_atom": 0, "magnetic_order": "none"}, "notes_on_the_results": {"notes": ["Charges from +1 to −1 were calculated, in a supercell of 48 atoms whose images lie 11.6 Å apart. There, at one mean-value k-point, away from Γ, VASP relaxed six defect structures with PBEsol, and then, with r²SCAN+rVV10, the best at each charge that the defect held. A relaxation stops, often at its first step in the second functional, once it is predicted to gain under 4 meV more in the first or 8 meV in the second, and that gain is counted. One that runs out of steps may have up to 50 meV left. The size correction (after Kumagai and Oba) uses a static permittivity of 12.0 to 12.4 by axis, from our DFT code's perturbation theory with r²SCAN. That functional gives this crystal a direct gap of only 0.48 eV, so the permittivity is a rough one, from a coarse k-mesh that avoids the points of high symmetry.", "VASP then ran HSE06 on two of the defect's structures and on the perfect cell, with the atoms held. Those are the states that were stable in r²SCAN or might become so, and the hybrid hasn't tested any other charge. The valence-band top is the perfect cell's highest level, moved by r²SCAN's step from its k-point to the true top, and the gap of 1.0 eV is HSE06's by our DFT code. These values leave out spin–orbit coupling, which narrows the ground state's gap by 0.18 eV.", "As the Fermi level rises through the gap, the defect's charge goes from 0 to −1. (0/−1) is shallow: no deeper state of its hole was found, and a hydrogen-like model with a calculated band mass of 0.42 free-electron masses binds it by roughly 0.039 eV. No positive state was found to be stable in the gap.", "Counting from the valence-band top, the study from r²SCAN+rVV10's energies, in the same gap, has (0/−1) shallow, about 0.039 eV from the valence-band top by a hydrogen-like model.", "At a charge of −1, it has 4 Te at 2.77 Å, where In had 4 Te at 2.81 Å."]}, "run_times": {"this_property": ["Our DFT code, r²SCAN single point, 2 runs (8 atoms): 7 s (36 k-points) and 10 s (144 k-points) on 4 vCPUs (AMD EPYC).", "Our DFT code, r²SCAN single point with band energies, 3 runs (8 atoms): from 9 s (75 k-points, bands at 4 k-points) to 18 s (5×5×5 k-mesh, bands at 61 k-points) on 4 vCPUs (AMD EPYC), summing to 38 s.", "Our DFT code, HSE06 single point with band energies (8 atoms, 75 k-points, bands at 1 k-point): 62 s on 16 vCPUs (AMD EPYC).", "Our DFT code, r²SCAN DFPT permittivity and Born charges with their ground state (8 atoms, 32 k-points): 6.4 min on 4 vCPUs (AMD EPYC).", "Our DFT code, r²SCAN DFPT Γ-point phonons with their ground state (8 atoms, 32 k-points): 18 min on 4 vCPUs (AMD EPYC).", "pydefect, finite-size charge corrections, 6 runs: 2 to 3 s each on 4 vCPUs (AMD EPYC), summing to 13 s.", "Its runs, timed or not, include those on the perfect crystal, and the semilocal search for the defect's structures."]}}